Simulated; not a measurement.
{"step": "(Cp)* → CHCHCHCHCH*", "covered_by": "O*, 10 in the cell, or 9.9 a nm²", "abbreviations": {"Cp": "cyclopentadienyl, C5H5"}, "face": "Rh(111)", "about": "Part of a network of reactions for the thermal atomic layer deposition of Rh on itself. The slab was cut from the crystal at rev-vdW-DF2's lattice (a = 3.811 Å), and is 6.6 Å thick, with its lowest 50% of atoms held. In rev-vdW-DF2's tests of this slab with Cl, CO and an adatom, a finer k-mesh than the energies' moved an energy of adsorption by up to 0.01 eV (0.6%), a wider cell (where the site was the same) by 0.04 eV (2.1%), and more held layers by 0.06 eV (3.0%), where the percentages are of those energies' mean size. The clean slab has no moment in rev-vdW-DF2, but r²SCAN+rVV10 has a magnetic state that is 3 meV an atom lower, which isn't used.", "method": "Plane-wave PAW DFT in our DFT code. rev-vdW-DF2 made the structures and vibrations, from starts that learned potentials proposed, and r²SCAN+rVV10, optB88-vdW and RPBE are single points on those structures. optB88-vdW is close kin to rev-vdW-DF2, so their agreement shows little. RPBE has no dispersion, so it binds large fragments too weakly, to the slab and to each other. A star marks what is adsorbed. Energies are electronic, with no zero-point energy unless they say so. PET-MAD ran with D3 dispersion. The slab is Rh64, with its lowest 32 atoms held, in a cell of 1.01 nm² by 22.5 Å, with a dipole correction. Its k-mesh is 2×2 shifted for structures and 3×3 shifted for energies, which are extrapolated from a Gaussian smearing of 0.2 eV. Each energy had a search for lower electronic states. rev-vdW-DF2's also tested for a magnet, and the other methods have spin only where it found one. In a bond or a structure the slab's atoms are marked (s) and the layer's (l), and z is from the slab's highest atom under the layer alone. Atoms count as bonded within 1.22 times the sum of their covalent radii plus 0.1 Å, and hollows of different stacking aren't told apart. Wavenumbers are with the slab held still, so by the reduced mass the stretch of a bond to one of its atoms is too low, by up to about half where that atom is much the lighter. The layer is held still too, so the stretch of a heavy atom's bond to one of its light atoms can be several times too low. The layer's copies are spectators, and whatever the equation names is added to them. Every structure has that same count, which stay whole on the slab but are arranged anew, and its energy is taken against the layer alone, as its own search arranged it, which needn't be the lowest way. What is added can squeeze the spectators into the rest of a small cell, which can cost more than on a wide face at this coverage. Only a metal atom that is added, bare or in a complex, may bond to spectators, and not if one of its ligands is their like. Any other bond to one counts as another species, and so as another step. Whether such a layer would form, or last at a process's temperature, isn't tested here. Each reactant and product is at its lowest found, in a cell of its own with the whole layer.", "the_layer_alone_in_rev-vdW-DF2": {"copies_by_their_bonds": {"O to 3 Rh": 10}}, "search": "The learned potential PET-MAD began 18 scans and 40 guesses with the bonds half made, tried tops in 112 further arrangements of the spectators, and refined the lowest. DFT tried 1 of its lowest paths, and a lower one may exist. Moves between sites, of the spectators too, are taken to be faster than the step.", "known_errors": ["Against 15 barriers of small molecules on Ru, Rh, Ir and NiAl, derived from measurements (three are those of functionals that match molecular beams, one of them RPBE), the mean absolute error was 0.41 eV (46% of the mean size) in rev-vdW-DF2, 0.50 (55%) in r²SCAN+rVV10, 0.35 (39%) in optB88-vdW and 0.16 (18%) in RPBE. On average rev-vdW-DF2 put the 7 from the gas 0.56 eV (77%) too low, the 5 splittings on the surface 0.29 eV (31%) too low and the 3 recombinations 0.28 eV (22%) too high. In rev-vdW-DF2, 29 differences between them of over 0.2 eV (0.87 on average) were 58% off, and 86% had the right sign. So rev-vdW-DF2 missed our pass mark (0.2 eV and 25%, with differences under 50% off and 85% right in sign). RPBE met it. Trends between faces are barely tested. No measured case had a halogen, a precursor or a large ligand, or was on Mo or a silicide.", "That check is of clean faces. Among spectators only two values were checked, water's binding among O on Ru and CO's barrier to burning among O on Rh (with 0.44 of a layer, against the measured 0.5), and the mean absolute error was 0.18 eV (20% of the mean size) in rev-vdW-DF2, 0.33 (37%) in r²SCAN+rVV10, 0.18 (21%) in optB88-vdW and 0.27 (30%) in RPBE. These are too few for a pass.", "A lower arrangement may exist. A fragment that is no step's reactant has seldom had such a start.", "Of 161 random states and tops on covered faces, a search twice as long from another seed found one lower by over 0.1 eV for 29 (18%), by 1.12 eV at most, and only a higher one for 25. It found one for 1 of the 2 that had none.", "In 14 random cases with no spin in the narrower cells, VASP's r²SCAN+rVV10 gave the saddles' heights over their two ends within 0.008 eV of this program's on average (1.0% of their mean size), and 0.04 eV at worst."], "outcome": "The top is a saddle that was converged on DFT's forces, with a negative curvature along its mode. DFT relaxations from its two sides gave the structures before and after it. Those could stop at 0.05 eV/Å, so either may be a shelf and no true minimum.", "top_above_the_reactants_eV": {"covered": {"rev-vdW-DF2": 1.69, "r²SCAN+rVV10": 1.88, "optB88-vdW": 1.74, "RPBE": 1.67, "range": "0.21 eV, 12% of their mean size (0.19 eV without RPBE)"}, "clean": {"rev-vdW-DF2": 1.14, "r²SCAN+rVV10": 1.17, "optB88-vdW": 1.2, "RPBE": 1.23}}, "top_above_the_products_eV": {"covered": {"rev-vdW-DF2": 0.23, "r²SCAN+rVV10": 0.41, "optB88-vdW": 0.19, "RPBE": 0.07, "range": "0.34 eV, 151% of their mean size (0.22 eV without RPBE)"}, "clean": {"rev-vdW-DF2": 0.77, "r²SCAN+rVV10": 0.86, "optB88-vdW": 0.77, "RPBE": 0.76}}, "reaction_energy_eV": {"covered": {"rev-vdW-DF2": 1.46, "r²SCAN+rVV10": 1.48, "optB88-vdW": 1.56, "RPBE": 1.6, "range": "0.14 eV, 9% of their mean size (0.10 eV without RPBE)", "signs": "agree"}, "clean": {"rev-vdW-DF2": 0.36, "r²SCAN+rVV10": 0.31, "optB88-vdW": 0.44, "RPBE": 0.47}}, "rise_of_the_top_from_the_clean_face_eV": {"rev-vdW-DF2": 1.89, "r²SCAN+rVV10": 1.93, "optB88-vdW": 1.85, "RPBE": 2.19, "range": "0.34 eV, 17% of their mean size (0.08 eV without RPBE)", "signs": "agree"}, "rates": {"about": "By transition-state theory, at kT/h over the highest in free energy of the top and the two sides, with no tunnelling, diffusion or count of equivalent paths. Where two fragments meet, a constant is per site, and is to be multiplied by both coverages. The adsorbate's atoms vibrate harmonically on a rigid slab, with imaginary modes and those under 50 cm⁻¹ raised to that, which understates the entropy of what is loosely bound. They leave out the layer's own vibrations and the entropy of its arrangements.", "°C": [200, 300, 400], "forward": {"rev-vdW-DF2_zero_point_change_to_the_top_eV": -0.1, "rev-vdW-DF2_prefactor_over_the_top_at_300_°C_per_s": "5.3e+12", "log10_rate_constant_per_s": {"rev-vdW-DF2": [-4.3, -1.3, 0.9], "r²SCAN+rVV10": [-6.4, -3.0, -0.6], "optB88-vdW": [-4.9, -1.8, 0.4], "RPBE": [-4.1, -1.1, 1.0], "range": [2.3, 1.9, 1.6], "range_without_RPBE": [2.1, 1.7, 1.5]}}, "backward": {"rev-vdW-DF2_zero_point_change_to_the_top_eV": -0.03, "rev-vdW-DF2_prefactor_over_the_top_at_300_°C_per_s": "1.3e+13", "log10_rate_constant_per_s": {"rev-vdW-DF2": [10.9, 11.3, 11.6], "r²SCAN+rVV10": [9.0, 9.8, 10.3], "optB88-vdW": [11.3, 11.7, 11.9], "RPBE": [12.6, 12.7, 12.8], "range": [3.6, 2.9, 2.5], "range_without_RPBE": [2.3, 1.9, 1.6]}}}, "in_rev-vdW-DF2": {"apart": {"(Cp)*": "C to 1 Rh (×5)", "CHCHCHCHCH*": "C to 2 Rh (×2); C to 1 Rh (×3)"}, "along_the_path": {"before": {"eV_against_the_top_on_the_structures_mesh": -1.55, "parting_C1–C9_Å": 1.42, "bonded": "C to 1 Rh (×4)"}, "top": {"eV_against_the_top_on_the_structures_mesh": 0.0, "parting_C1–C9_Å": 1.96, "bonded": "C to 2 Rh (×2); C to 1 Rh (×2)"}, "after": {"eV_against_the_top_on_the_structures_mesh": -0.37, "parting_C1–C9_Å": 2.49, "bonded": "C to 3 Rh (×2); C to 1 Rh (×2)"}}, "at_the_top": {"bonds_to_the_slab_Å": {"C1–Rh(s)": [2.07, 2.29], "C3–Rh(s)": [2.14], "C7–Rh(s)": [2.14], "C9–Rh(s)": [2.07, 2.29]}, "own_bonds_Å": {"C1–C3": 1.47, "C3–C5": 1.43, "C5–C7": 1.43, "C7–C9": 1.47}, "bader_charge_e": 0.0, "bader_charges_e": {"C1": -0.19, "C3": -0.07, "C5": -0.04, "C7": -0.07, "C9": -0.19}, "work_function_eV": {"the_layer_alone": 6.58, "with_it": 5.41}, "wavenumbers_cm-1": "510i 114 198 199 264 402 489 574 581 594 768 822 832 843 871 942 971 979 1038 1070 1126 1127 1286 1344 1376 3003 3008 3046 3046 3122", "to_the_nearest_spectators_Å": ["H6–O(l) 2.47", "H6–O(l) 2.47", "H8–O(l) 2.61"], "structure_Å": "C1 0.00 0.00 1.58; H2 0.81 -0.16 2.30; C3 -1.12 0.90 1.88; H4 -0.94 1.87 2.35; C5 -2.37 0.24 2.03; H6 -3.26 0.75 2.41; C7 -2.32 -1.18 1.88; H8 -3.06 -1.82 2.35; C9 -0.98 -1.69 1.58; H10 -0.44 -2.32 2.30; Rh(s) -0.07 -1.09 -0.18; Rh(s) 1.24 1.16 0.04; Rh(s) -1.42 1.21 -0.22; Rh(s) -2.73 -1.07 -0.22; Rh(s) -1.36 -3.35 0.04; O(l) -3.94 2.74 1.11; O(l) -5.32 0.35 1.11; O(l) -5.29 -2.58 1.22"}}, "run_times": ["a search for a fragment's layers with the learned potential PET-MAD (84 atoms): 712 s on 16 vCPUs (AMD EPYC).", "anneals by molecular dynamics, and relaxations with a learned potential, and not DFT (74 atoms): 93 s on one shared H100.", "relaxations with a learned potential, and not DFT (74 atoms): 2 s on one shared H100.", "rev-vdW-DF2 relaxation of a slab in our DFT code, 5 runs (74 atoms): 32 to 79 s each on 16 vCPUs (AMD EPYC).", "rev-vdW-DF2 single point on a slab in our DFT code, with a search for lower electronic states, 3 runs (74 to 84 atoms): 22 to 531 s each on 16 vCPUs (AMD EPYC).", "a search for a fragment's poses with the learned potential PET-MAD (74 atoms): 224 s on 16 vCPUs (AMD EPYC).", "a search for a step's saddles with the learned potential PET-MAD, 2 runs (74 to 84 atoms): 476 to 722 s each on 16 vCPUs (AMD EPYC).", "a search for a fragment's poses among spectators with the learned potential PET-MAD (84 atoms): 218 s on 16 vCPUs (AMD EPYC).", "rev-vdW-DF2 search for a saddle and its ends in our DFT code, with the learned potential PET-MAD choosing the steps (84 atoms): 993 s on 16 vCPUs (Intel Xeon).", "r²SCAN+rVV10 single point on a slab in our DFT code, with a search for lower electronic states, 2 runs (74 to 84 atoms): 106 to 243 s each on 16 vCPUs (AMD EPYC, Intel Xeon).", "optB88-vdW single point on a slab in our DFT code, with a search for lower electronic states, 2 runs (74 to 84 atoms): 52 to 60 s each on 16 vCPUs (AMD EPYC).", "RPBE single point on a slab in our DFT code, with a search for lower electronic states, 2 runs (74 to 84 atoms): 33 to 128 s each on 16 vCPUs (AMD EPYC, Intel Xeon).", "rev-vdW-DF2 force constants of an adsorbate by finite differences in our DFT code, 2 runs (84 atoms): 818 to 1,457 s each on 16 vCPUs (Intel Xeon)."]}